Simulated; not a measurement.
{"formula": "YCo4Zn", "space_group": "F-43m", "property": "magnetic ground state among collinear orders", "method": {"name": "r²SCAN", "program": "dft", "known_error": "On metals of V to Ni other than oxides and halides in our tests, it told rightly whether a magnet has a net moment or is an antiferromagnet in 82 of 96, made strong magnets' net moments 14% too large on average, and gave moments to 13 of 22 that have no magnetic order. Its competing phases and elements may have used any of our builds. Put on one zero, their energies agreed within 0.13 meV per atom in nine of ten, but about one magnetic run in fifty ended in another state."}, "notes": ["The moments are spins alone, and a site's is that within a sphere whose radius is about 0.4 of its atom's shortest bond.", "Moments that are too large can reverse the polarisation's sign, as they do in iron.", "r²SCAN puts the magnetic metals Cr, Fe and Co too low in energy beside many of their compounds, so one that has been made can seem unstable, most of all where that element is among its competing phases.", "In our tests r²SCAN made most magnetic metals' net moments too large, a few by over half. A weak moment can be several times too large, and even a large one may not be real."], "caution": "Some of these results are doubtful; see the notes after them.", "structure": {"cell": {"a": 6.925}, "sites": [["Y", "4a", 0, 0, 0], ["Co", "16e", 0.6249, 0.6249, 0.6249], ["Zn", "4c", 0.25, 0.25, 0.25]], "relaxed_in": "r²SCAN", "starting_structure": "a calculated one from the Alexandria database"}, "values": {"magnetic_order": "ferromagnetic", "kind_of_order_is_decided_in_this_method": true, "net_moment_μB_per_formula_unit": 5.92, "magnetisation_T": 0.83, "site_moments_μB": {"Y": -0.25, "Co": 1.76, "Zn": -0.07}, "spin_polarisation_at_fermi_level_percent": -54, "list_of_orders": [{"order": "parallel spins", "energy_meV_per_magnetic_atom": 0}, {"order": "spins opposed in 1/4 of the Co–Co pairs at 2.45 Å and half at 4.24 Å", "energy_meV_per_magnetic_atom": 75}, {"order": "spins opposed in 1/3 of the Co–Co pairs at 2.45 Å and 2/3 at 4.24 Å", "energy_meV_per_magnetic_atom": 95}, {"order": "spins opposed in 2/3 of the Co–Co pairs at 2.45 Å and 1/3 at 4.24 Å", "energy_meV_per_magnetic_atom": 226}]}, "ground_state": {"method": "r²SCAN", "program": "dft", "energy_above_hull_meV_per_atom": 102}, "notes_on_the_results": {"notes": ["By their coarse meshes of k-points, the list's energies can be several meV off.", "The polarisation is averaged over about 0.1 eV, and is negative since it favours the minority spin.", "The opposed moments on Y are too small to count in the order's name, and over 0.5 μB they would make it ferrimagnetic.", "This is the lowest state found from eight collinear starts. The list's distances and energies, per Co, are from rougher runs with fewer k-points, on the structure relaxed from parallel spins. With the two compared states relaxed and with the full k-points, the best other state lies 62 meV per Co higher. The list leaves out further states, from +107 up."]}}